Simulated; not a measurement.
{"material": "ZrO2, as a (001) film at +1% biaxial strain", "series": ["Fluorite oxides, in a cell of 32 formula units, as a (001) film at +1% strain: the host changes", "ZrO2, in a cell of 32 formula units, as a (001) film: the strain changes", "ZrO2, in a cell of 32 formula units, as a film at +1% strain: the film's plane changes"], "method": "Plane-wave PAW DFT in our DFT code, with static nuclei, in a neutral periodic cell of 32 formula units, Zr32O64. Structures were searched with the learned potential PET-MAD, which also proposed the steps, and relaxed on r²SCAN+rVV10's forces at the k-point (¼, ¼, ¼). Values in r²SCAN, PBEsol and LDA are each relaxed again in that functional, on its own lattice, and HSE06's are single points on the r²SCAN+rVV10 structures. Energies, gaps and charges are taken on four k-points that include Γ, after a search for lower electronic states, which also tries spin in the main method, and in the others if the gap is narrow. A gap is between the last filled and the first empty level there, a defect's included. The smooth cutoff is centred at 570 eV, or 510 eV in HSE06. The film is a bulk cell with no surfaces, whose plane is held at this strain from the same composition's stress-free polar phase (positive is tensile). It can stretch and shear out of that plane. The polar phase's long axis is a, its polar and spacer layers alternate along b, and its polar axis is c. Space groups are those of the pure oxides. The starting state was tested for a plateau by relaxing its atoms further, towards 0.001 eV/Å, and then its cell if they moved, and any fall of over 0.5 meV per formula unit was kept. The reversed states and any minimum on a route weren't tested so. The RPA (with screening to 400 eV) is a single point on r²SCAN's orbitals, with the r²SCAN+rVV10 structures folded back to their small cells (4×4×4 k-points for 12 atoms). Coordinations are Hoppe's effective ones, with their weighted bond lengths. Uniform reversal is a climbing elastic band on which the rows of anions along c are held in step, as is the ions' net shift along a and b. The atoms are otherwise free. A barrier is its top over the starting state. That top wasn't tested for a second unstable direction, so a lower way may lie beside it. The polarisation is half the charge that a reversal moves along c, by Berry phases. Those phases, and the images' and the reversed state's energies, are at (¼, ¼, ¼). The steepest slope is the field along c at which the band's own path would run downhill throughout. Nothing is relaxed in a field, so it only estimates the intrinsic coercive field. Real films switch by nuclei and moving walls, at lower fields. The free path holds no atoms, and its barrier depends on the cell's size. It was searched with PET-MAD, on which its way between the saddles rests. The other methods have only the saddle that is highest in the main one.", "known_errors": ["The checks against measurements give mean differences, for r²SCAN+rVV10 unless another method is named. Our marks were set beforehand. A value's is in brackets, and changes between compositions or stresses have to be within 50% of their size, with 80% going the right way.", "The polarisation by the tetragonal route, against spontaneous ones inferred from Y-doped HfO2 films: 12% off on 3 values (mark 20%). This met our marks.", "That polarisation, against √3 times the remanent one of (111) HfO2 films with Ce, Y or Zr: 2.1 times as large on 5 values (mark 20%); the changes are 46% off; 2 of 2 go the right way. This missed our marks. A remanent value counts only the part of a film that is polar and switches.", "The steepest slope of a uniform reversal's energy against its polarisation, on the route where it's least, against the coercive fields along c of (111) HfO2 films with Ce, Y or Zr: 7.7 times as large on 5 values (mark 50%). This missed our marks. Films switch by nuclei and moving walls.", "Barriers have no measured values. Other dopants weren't checked, nor the effects of vacancies or strain.", "VASP's r²SCAN+rVV10 differs by 4% on 22 barriers (of 74 meV per formula unit on average).", "In undoped crystals, on 24 barriers (of 106 meV per formula unit on average), the differences from the RPA are 5% for r²SCAN+rVV10, 7% for r²SCAN, 5% for PBEsol, 9% for LDA and 12% for HSE06.", "The free path is searched twice, the second time harder, and the lower sound one is kept. ", "Our DFT code warns that the Berry phases' mesh is coarse, but 2×2×4 k-points changed 15 polarisations by 0.3% at most.", "Another quasi-random arrangement of the dopants changed 48 uniform barriers by 11% on average, and 37 meV per formula unit at most."], "starting_state": {"r²SCAN+rVV10": {"a_b_c_A": [5.323, 5.111, 5.052], "volume_per_cation_site_A3": 34.37, "by_element": {"Zr": {"coordination": 6.7, "bond_A": 2.153, "bader_charge_e": 2.69}, "O": {"coordination": 3.4, "bond_A": 2.152, "bader_charge_e": -1.35}}, "mean_anion_shifts_from_fluorite_A": {"tetragonal_along_a": 0.368, "polar_along_c": 0.277, "antipolar_along_c": 0.272}, "mean_stress_in_the_plane_GPa": 4.3}, "gap_eV": {"r²SCAN+rVV10": 4.4, "HSE06": 5.52}}, "uniform_reversal": {"by the tetragonal structure": {"motion": "The threefold oxygens go back through their fluorite sites, and the same layers end polar.", "barrier_meV_per_formula_unit": {"r²SCAN+rVV10": 42.6, "r²SCAN": 40.5, "PBEsol": 43.6, "LDA": 44.0, "HSE06": 41.8, "RPA@r²SCAN": 48.2}, "polarisation_uC_per_cm2": {"r²SCAN+rVV10": 49.9, "r²SCAN": 47.6, "PBEsol": 50.8, "LDA": 53.4}, "steepest_slope_as_a_field_there_and_back_MV_per_cm": {"r²SCAN+rVV10": [10.5, 10.5], "r²SCAN": [9.9, 9.8], "PBEsol": [10.5, 10.5], "LDA": [10.9, 11.0]}, "reversed_state's_energy_meV_per_formula_unit": {"r²SCAN+rVV10": 0.0, "r²SCAN": 0.0, "PBEsol": 0.0, "LDA": 0.0}, "r²SCAN+rVV10": {"tetragonal_minimum": "yes", "anions'_mean_travel_against_the_cations_A": 0.555, "effective_charge_of_an_anion_over_that_travel_e": -1.93, "images": {"charge_switched_uC_per_cm2": [0.0, 7.1, 14.0, 20.9, 31.0, 37.6, 49.9, 62.0, 68.7, 78.8, 85.9, 92.7, 99.8], "energy_meV_per_formula_unit": [0.0, 6.3, 20.4, 34.7, 42.6, 40.3, 36.4, 40.3, 42.6, 34.7, 20.4, 6.2, 0.0], "largest_force_left_eV_per_A": 0.03}}, "top": {"r²SCAN+rVV10": {"a_b_c_A": [5.323, 5.111, 5.07], "volume_per_cation_site_A3": 34.49, "by_element": {"Zr": {"coordination": 6.1, "bond_A": 2.135, "bader_charge_e": 2.69}, "O": {"coordination": 3.1, "bond_A": 2.135, "bader_charge_e": -1.35}}, "mean_anion_shifts_from_fluorite_A": {"tetragonal_along_a": 0.325, "polar_along_c": 0.099, "antipolar_along_c": 0.079}, "mean_stress_in_the_plane_GPa": 3.8}, "gap_eV": {"r²SCAN+rVV10": 4.72, "HSE06": 5.84}}}, "with the layers changing roles": {"motion": "The spacer layers turn polar as the polar ones turn into spacers. Halfway is the Pbcn structure, or the tetragonal one where the antipolar shift vanishes.", "barrier_meV_per_formula_unit": {"r²SCAN+rVV10": 42.6, "r²SCAN": 40.5, "PBEsol": 43.6, "LDA": 44.1, "HSE06": 41.9, "RPA@r²SCAN": 48.3}, "polarisation_uC_per_cm2": {"r²SCAN+rVV10": 49.9, "r²SCAN": 47.6, "PBEsol": 50.8, "LDA": 53.4}, "steepest_slope_as_a_field_there_and_back_MV_per_cm": {"r²SCAN+rVV10": [10.4, 10.4], "r²SCAN": [9.5, 10.2], "PBEsol": [10.4, 10.4], "LDA": [11.1, 10.9]}, "reversed_state's_energy_meV_per_formula_unit": {"r²SCAN+rVV10": 0.0, "r²SCAN": 0.0, "PBEsol": 0.0, "LDA": 0.0}, "antipolar_shift_near_halfway_A": {"r²SCAN+rVV10": 0.0, "r²SCAN": 0.01, "PBEsol": 0.01, "LDA": 0.02}, "r²SCAN+rVV10": {"anions'_mean_travel_against_the_cations_A": 0.555, "effective_charge_of_an_anion_over_that_travel_e": -1.93, "images": {"charge_switched_uC_per_cm2": [0.0, 8.9, 16.3, 22.3, 31.3, 39.2, 56.6, 68.3, 75.9, 81.2, 85.9, 92.4, 99.8], "energy_meV_per_formula_unit": [0.0, 9.9, 26.0, 36.9, 42.6, 39.5, 37.2, 42.6, 38.9, 30.7, 20.8, 7.0, 0.0], "largest_force_left_eV_per_A": 0.04}}, "top": {"r²SCAN+rVV10": {"a_b_c_A": [5.323, 5.111, 5.07], "volume_per_cation_site_A3": 34.49, "by_element": {"Zr": {"coordination": 6.1, "bond_A": 2.135, "bader_charge_e": 2.69}, "O": {"coordination": 3.1, "bond_A": 2.135, "bader_charge_e": -1.35}}, "mean_anion_shifts_from_fluorite_A": {"tetragonal_along_a": 0.325, "polar_along_c": 0.097, "antipolar_along_c": 0.077}, "mean_stress_in_the_plane_GPa": 3.8}, "gap_eV": {"r²SCAN+rVV10": 4.72, "HSE06": 5.84}}}, "across the cation planes": {"motion": "The threefold oxygens go on through a plane of cations, by the Pbcm structure. That moves charge the opposite way to the other two routes.", "barrier_meV_per_formula_unit": {"r²SCAN+rVV10": 133.8, "r²SCAN": 150.5, "PBEsol": 138.4, "LDA": 129.6, "HSE06": 172.7, "RPA@r²SCAN": 145.6}, "polarisation_uC_per_cm2": {"r²SCAN+rVV10": 67.9, "r²SCAN": 69.6, "PBEsol": 67.5, "LDA": 66.7}, "steepest_slope_as_a_field_there_and_back_MV_per_cm": {"r²SCAN+rVV10": [13.7, 13.6], "r²SCAN": [14.7, 14.7], "PBEsol": [14.4, 14.1], "LDA": [14.0, 14.0]}, "reversed_state's_energy_meV_per_formula_unit": {"r²SCAN+rVV10": 0.0, "r²SCAN": 0.0, "PBEsol": 0.0, "LDA": 0.0}, "r²SCAN+rVV10": {"anions'_mean_travel_against_the_cations_A": 0.708, "effective_charge_of_an_anion_over_that_travel_e": -2.06, "images": {"charge_switched_uC_per_cm2": [0.0, 8.6, 19.7, 34.7, 51.2, 67.9, 84.5, 100.9, 115.9, 127.1, 135.7], "energy_meV_per_formula_unit": [0.0, 8.4, 34.9, 78.6, 118.2, 133.7, 118.4, 79.0, 35.2, 8.5, 0.0], "largest_force_left_eV_per_A": 0.04}}, "top": {"r²SCAN+rVV10": {"a_b_c_A": [5.323, 5.111, 4.899], "volume_per_cation_site_A3": 33.32, "by_element": {"Zr": {"coordination": 6.2, "bond_A": 2.144, "bader_charge_e": 2.68}, "O": {"coordination": 3.1, "bond_A": 2.13, "bader_charge_e": -1.34}}, "mean_anion_shifts_from_fluorite_A": {"tetragonal_along_a": 0.373, "polar_along_c": 0.612, "antipolar_along_c": 0.612}, "mean_stress_in_the_plane_GPa": 5.1}, "gap_eV": {"r²SCAN+rVV10": 4.26, "HSE06": 5.38}}}}, "easiest_uniform_route": {"r²SCAN+rVV10": "by the tetragonal structure or with the layers changing roles (within 2 meV)", "r²SCAN": "by the tetragonal structure or with the layers changing roles (within 2 meV)", "PBEsol": "by the tetragonal structure or with the layers changing roles (within 2 meV)", "LDA": "by the tetragonal structure or with the layers changing roles (within 2 meV)", "HSE06": "by the tetragonal structure or with the layers changing roles (within 2 meV)", "RPA@r²SCAN": "by the tetragonal structure or with the layers changing roles (within 2 meV)"}, "lowest_free_path_found": {"search": "PET-MAD relaxed 14 paths, towards 3 reversed states. The one that was kept, by its r²SCAN+rVV10 top, began as the route across the cation planes, taken by single rows of oxygen. It has 8 high summits in PET-MAD, of which r²SCAN+rVV10 refined 1.", "barrier_meV_per_formula_unit": {"r²SCAN+rVV10": 36.3, "r²SCAN": 38.1, "PBEsol": 32.8, "LDA": 33.9, "HSE06": 41.4}, "PET-MAD": {"deepest_well_on_the_way_under_both_polar_states_meV_per_formula_unit": 6}, "r²SCAN+rVV10": {"barrier_eV_per_cell": 1.16, "barrier_over_the_lowest_uniform_one": 0.85, "rows_of_oxygen_at_the_top": {"under a fifth of the way": 4, "on their way": 4, "over four fifths of the way": 0}}, "top": {"r²SCAN+rVV10": {"a_b_c_A": [5.323, 5.111, 5.054], "angles_deg": [87.3, 90.0, 90.0], "volume_per_cation_site_A3": 34.34, "by_element": {"Zr": {"coordination": 6.7, "bond_A": 2.154, "bader_charge_e": 2.69}, "O": {"coordination": 3.4, "bond_A": 2.151, "bader_charge_e": -1.34}}, "mean_anion_shifts_from_fluorite_A": {"tetragonal_along_a": 0.355, "polar_along_c": 0.41, "antipolar_along_c": 0.406}, "mean_stress_in_the_plane_GPa": 5.0}, "gap_eV": {"r²SCAN+rVV10": 4.45, "HSE06": 5.54}}}, "changes": {"from": "ZrO2, as a (001) film at 0% biaxial strain", "the barrier to uniform reversal by the tetragonal structure, in meV per formula unit": {"r²SCAN+rVV10": -1.5, "r²SCAN": -1.9, "PBEsol": -0.1, "LDA": 1.9, "HSE06": -0.7, "RPA@r²SCAN": 0.1, "methods_agree_on_the_sign": "too close to tell"}, "the barrier to uniform reversal with the layers changing roles, in meV per formula unit": {"r²SCAN+rVV10": -1.5, "r²SCAN": -1.9, "PBEsol": -0.1, "LDA": 2.0, "HSE06": -0.5, "RPA@r²SCAN": 0.2, "methods_agree_on_the_sign": "too close to tell"}, "the barrier to uniform reversal across the cation planes, in meV per formula unit": {"r²SCAN+rVV10": 2.2, "r²SCAN": 5.0, "PBEsol": 1.2, "LDA": -3.4, "HSE06": 5.9, "RPA@r²SCAN": -0.8, "methods_agree_on_the_sign": "no"}, "the barrier on the lowest free path found, in meV per formula unit": {"r²SCAN+rVV10": 2.7, "r²SCAN": 3.5, "PBEsol": 2.1, "LDA": 1.0, "HSE06": 3.5, "methods_agree_on_the_sign": "too close to tell"}, "the polarisation that reverses by the tetragonal structure, in μC/cm²": {"r²SCAN+rVV10": -3.8, "r²SCAN": -4.1, "PBEsol": -3.7, "LDA": -3.0, "methods_agree_on_the_sign": "yes"}, "the polarisation that reverses across the cation planes, in μC/cm²": {"r²SCAN+rVV10": 1.5, "r²SCAN": 1.8, "PBEsol": 1.3, "LDA": 0.6, "methods_agree_on_the_sign": "yes"}}, "r²SCAN+rVV10_structure_at_the_top_by_the_tetragonal_structure": {"cell_A": [[10.647, 0.0, 0.0], [0.0, 10.223, 0.0], [-0.005, -0.005, 10.14]], "fractional_positions": {"Zr": "0.0056 0.0022 0.0118; 0.0056 0.0022 0.5118; 0.9944 0.2478 0.2618; 0.9944 0.2478 0.7618; 0.0056 0.5022 0.0118; 0.0056 0.5022 0.5118; 0.9944 0.7478 0.2618; 0.9944 0.7478 0.7618; 0.2444 0.0021 0.2619; 0.2444 0.0021 0.7619; 0.2556 0.2478 0.0118; 0.2556 0.2478 0.5118; 0.2444 0.5021 0.2619; 0.2444 0.5021 0.7619; 0.2556 0.7478 0.0118; 0.2556 0.7478 0.5118; 0.5056 0.0023 0.0118; 0.5056 0.0023 0.5118; 0.4944 0.2479 0.2619; 0.4944 0.2479 0.7619; 0.5056 0.5023 0.0118; 0.5056 0.5023 0.5118; 0.4944 0.7479 0.2618; 0.4944 0.7479 0.7618; 0.7444 0.0021 0.2618; 0.7444 0.0021 0.7618; 0.7556 0.2477 0.0117; 0.7556 0.2477 0.5117; 0.7444 0.5021 0.2618; 0.7444 0.5021 0.7618; 0.7556 0.7477 0.0117; 0.7556 0.7477 0.5117", "O": "0.1503 0.1308 0.1389; 0.0998 0.1308 0.3888; 0.1503 0.1308 0.6389; 0.0998 0.1308 0.8888; 0.0890 0.3858 0.1543; 0.1609 0.3858 0.4044; 0.0890 0.3858 0.6543; 0.1609 0.3858 0.9044; 0.1503 0.6309 0.1389; 0.0998 0.6308 0.3888; 0.1503 0.6309 0.6389; 0.0998 0.6308 0.8888; 0.0890 0.8858 0.1543; 0.1609 0.8858 0.4044; 0.0890 0.8858 0.6543; 0.1609 0.8858 0.9044; 0.4002 0.1192 0.1389; 0.3498 0.1191 0.3889; 0.4002 0.1191 0.6389; 0.3498 0.1191 0.8889; 0.3390 0.3642 0.1544; 0.4109 0.3642 0.4044; 0.3390 0.3642 0.6544; 0.4109 0.3642 0.9044; 0.4002 0.6192 0.1389; 0.3498 0.6191 0.3889; 0.4002 0.6192 0.6389; 0.3498 0.6191 0.8889; 0.3390 0.8642 0.1544; 0.4109 0.8642 0.4044; 0.3390 0.8642 0.6544; 0.4109 0.8642 0.9044; 0.6503 0.1309 0.1388; 0.5998 0.1308 0.3888; 0.6503 0.1309 0.6388; 0.5998 0.1308 0.8888; 0.5890 0.3858 0.1543; 0.6609 0.3858 0.4043; 0.5890 0.3858 0.6543; 0.6609 0.3858 0.9043; 0.6503 0.6309 0.1388; 0.5998 0.6308 0.3888; 0.6503 0.6308 0.6388; 0.5998 0.6308 0.8888; 0.5890 0.8858 0.1543; 0.6609 0.8858 0.4043; 0.5890 0.8858 0.6543; 0.6609 0.8858 0.9043; 0.9002 0.1192 0.1387; 0.8498 0.1192 0.3887; 0.9002 0.1192 0.6387; 0.8498 0.1192 0.8887; 0.8391 0.3642 0.1542; 0.9108 0.3642 0.4042; 0.8391 0.3642 0.6542; 0.9108 0.3642 0.9042; 0.9002 0.6192 0.1387; 0.8498 0.6192 0.3887; 0.9002 0.6192 0.6387; 0.8498 0.6192 0.8887; 0.8391 0.8642 0.1542; 0.9108 0.8642 0.4042; 0.8391 0.8642 0.6542; 0.9108 0.8642 0.9042"}}, "run_times": ["tighter r²SCAN+rVV10 relaxations of the phases in our DFT code, 6 runs (96 atoms): 38 to 95 s each on 8 vCPUs (AMD EPYC, Intel Xeon).", "one route's r²SCAN+rVV10 relaxations and elastic bands in our DFT code, with starts and steps from PET-MAD, 3 runs (96 atoms): 525 to 1,034 s each on 4 vCPUs (AMD EPYC).", "a search for paths with PET-MAD, and its r²SCAN+rVV10 saddles in our DFT code (96 atoms): 881 s on 8 vCPUs (AMD EPYC).", "a search for paths with PET-MAD, and its r²SCAN+rVV10 saddles in our DFT code (96 atoms): 941 s on 16 vCPUs (AMD EPYC).", "r²SCAN+rVV10 single points in our DFT code, with a search for lower electronic states and Bader charges (96 atoms): 960 s on 8 vCPUs (AMD EPYC).", "the phases, bands and saddle relaxed again in r²SCAN, in our DFT code, with steps from PET-MAD (96 atoms): 1,267 s on 8 vCPUs (AMD EPYC).", "tighter r²SCAN relaxations of the phases in our DFT code (96 atoms): 1,126 s on 8 vCPUs (Intel Xeon).", "r²SCAN single points in our DFT code, with a search for lower electronic states (96 atoms): 326 s on 16 vCPUs (AMD EPYC).", "the phases, bands and saddle relaxed again in PBEsol, in our DFT code, with steps from PET-MAD (96 atoms): 1,176 s on 4 vCPUs (AMD EPYC).", "tighter PBEsol relaxations of the phases in our DFT code (96 atoms): 792 s on 8 vCPUs (Intel Xeon).", "PBEsol single points in our DFT code, with a search for lower electronic states (96 atoms): 60 s on 16 vCPUs (AMD EPYC).", "the phases, bands and saddle relaxed again in LDA, in our DFT code, with steps from PET-MAD (96 atoms): 1,192 s on 4 vCPUs (AMD EPYC).", "tighter LDA relaxations of the phases in our DFT code (96 atoms): 763 s on 8 vCPUs (Intel Xeon).", "LDA single points in our DFT code, with a search for lower electronic states (96 atoms): 95 s on 16 vCPUs (AMD EPYC).", "HSE06 single points in our DFT code, with a search for lower electronic states (96 atoms): 70 s on one H200.", "single point with r²SCAN, then the RPA, in our DFT code (12 atoms): 18 s on one H100.", "single point with r²SCAN, then the RPA, in our DFT code, 6 runs (12 atoms): 15 to 20 s each on one H200.", "r²SCAN+rVV10 single points in our DFT code, with a search for lower electronic states and Berry phases (96 atoms): 1,040 s on 8 vCPUs (AMD EPYC).", "r²SCAN single points in our DFT code, with a search for lower electronic states and Berry phases (96 atoms): 721 s on 16 vCPUs (AMD EPYC).", "PBEsol single points in our DFT code, with a search for lower electronic states and Berry phases (96 atoms): 178 s on 16 vCPUs (AMD EPYC).", "LDA single points in our DFT code, with a search for lower electronic states and Berry phases (96 atoms): 166 s on 16 vCPUs (AMD EPYC)."]}